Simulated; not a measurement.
{"formula": "YAgSi2", "space_group": "Cmcm", "property": "orbital make-up of the electronic states", "method": {"name": "r²SCAN, with Löwdin's projections of the states", "program": "our DFT code", "known_error": "In our tests on 61 crystals, our DFT code and VASP agreed within 0.05 eV on a centre and 1 point on a share nine times in ten, but another choice of orbitals often changes a share by 10 to 60% of itself, and typically moves a centre by 0.1 eV, or by 0.3 for an early metal's d and 0.7 for a metal's p."}, "notes": ["Our DFT code projects the states on free atoms' orbitals, made orthogonal by Löwdin's method, and our own script averages over energy, so counts and shares are approximate.", "A shell's centre is the mean energy of the middle 80% of its filled states, over all its element's atoms, and its marks are the means around their 10% and 90% points. Its count includes its share of the bonds, so a formally empty shell has one too.", "Energies are from the Fermi level, and states are counted down to −12 eV, or −17 for Y 4d and Si 3p. A shell may have gaps between its marks, so its centre is a mean and needn't be a level. Weight in a distant band can pull a mark far out, and the centre too.", "Densities of states are of both spins, and are converged to about 5%, except beside narrow peaks and in dips. Those at the Fermi level are averaged over about 0.1 eV, so beside a steep edge they take in its tail.", "The rest of the states lies in shells that aren't named, such as most elements' outer s, or in no orbital, as between the atoms. Most metals' empty p shells aren't projected on, so their neighbours' counts and shares take in part of that weight.", "The d shell of Y is wide enough to take in part of the neighbours' states, so its weight in the filled states and at the Fermi level can be too high."], "structure": {"cell": {"a": 4.101, "b": 17.503, "c": 4.162}, "sites": [["Y", "4c", 0, 0.0952, 0.25], ["Ag", "4c", 0, 0.7514, 0.25], ["Si", "4c", 0, 0.3379, 0.25], ["Si", "4c", 0, 0.4683, 0.25]], "relaxed_in": "r²SCAN", "starting_structure": "a calculated one from the Alexandria database"}, "values": {"filled_shells": {"Y 4d": {"electrons_per_atom": 2.3, "centre_eV": -2.85, "lower_mark_eV": -8.3, "upper_mark_eV": -0.5}, "Ag 4d": {"electrons_per_atom": 9.7, "centre_eV": -5.99, "lower_mark_eV": -7.1, "upper_mark_eV": -4.4}, "Si 3p": {"electrons_per_atom": 3.1, "centre_eV": -4.09, "lower_mark_eV": -8.1, "upper_mark_eV": -1.3}}, "states_at_the_fermi_level_per_eV_per_atom": 0.23, "mean_states_per_eV_per_atom_in_ranges_from_the_fermi_level": {"−1.5 to 0 eV": 0.29, "−0.3 to 0 eV": 0.24, "0 to 0.3 eV": 0.25, "0 to 1.5 eV": 0.35}, "shares_at_the_fermi_level_percent": {"Si 3p": 42, "Y 4d": 37, "Ag 4d": 5, "the rest": 15}, "states_at_the_fermi_level_per_eV_per_atom_of_its_element": {"Y 4d": 0.34, "Ag 4d": 0.046, "Si 3p": 0.19}}, "ground_state": {"method": "r²SCAN", "program": "our DFT code", "energy_above_hull_meV_per_atom": 13, "magnetic_order": "none"}, "notes_on_the_results": {"notes": ["Within 1.5 eV of the Fermi level the density of states, per eV and atom and averaged over about 0.1 eV, is highest (0.43) at +0.90 eV. Within 1.5 eV of the Fermi level it is lowest (0.22) at −0.05 eV."]}, "run_times": {"this_property": ["Our DFT code, r²SCAN single point with density of states (8 atoms, 9×9×9 k-mesh, 4,624-point k-mesh for the density of states): 29 s on 16 vCPUs (AMD EPYC)."]}}